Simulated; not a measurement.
{"formula": "LiF", "space_group": "Fm-3m", "property": "the optical frequencies, with the atoms that move in each", "method": {"name": "lattice dynamics at Γ, starting from the crystal as relaxed in r²SCAN+rVV10", "program": "our DFT code", "run_in": "r²SCAN+rVV10", "as_run": ["Our DFT code calculated the vibrations at Γ from displacements in r²SCAN+rVV10, for the relaxed crystal."], "in_general": "The harmonic frequencies at the zone centre of the primitive cell are calculated in the ground state's own method and magnetic order, for a metal or an insulator. They leave out the longitudinal shift, anharmonicity and the rest of the zone, so they can't show that a crystal is stable. Against 15 or more crystals' measurements, r²SCAN's and HSE06's highest frequency was typically 2 or 3% off, more if soft. Our DFT code gives the force constants, or VASP the forces on displaced atoms, from which our own scripts take them. The scripts impose the crystal's symmetry and the acoustic sum rule, and find the modes."}, "notes": ["Our DFT code calculated the vibrations at Γ from displacements in r²SCAN+rVV10, for the relaxed crystal."], "structure": {"cell": {"a": 3.974}, "sites": [["Li", "4a", 0, 0, 0], ["F", "4b", 0.5, 0.5, 0.5]], "relaxed_in": "r²SCAN+rVV10", "starting_structure": "a measured one from the Crystallography Open Database"}, "values": {"lowest_optical_vibration_at_Γ_in_cm⁻¹": 331, "highest_vibration_at_Γ_without_the_longitudinal_shift_in_cm⁻¹": 331}, "notes_on_the_results": {"notes": ["Optical vibrations at Γ in cm⁻¹: 331 (×3). Its kinetic energy is 73% Li and 27% F. In a polar crystal these are the transverse frequencies.", "Each element's frequency in cm⁻¹, if one of its atoms moved in every primitive cell, all in step, with the other atoms held, as a root mean square over sites and directions: Li 283 and F 171. That leaves out the forces between an atom and its own copies, the nearest 2.8 Å away, so an atom that moved alone could be far faster. The root mean square of all the frequencies at Γ, with the three acoustic ones as zero, is 234 cm⁻¹."]}, "run_times": {"this_calculation": ["Our DFT code, r²SCAN+rVV10 finite-difference Γ-point phonons with their ground state (2 atoms, 8×8×8 k-mesh): 10 s on 4 vCPUs (Intel Xeon 6975P-C)."]}}